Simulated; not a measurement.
{"formula": "Cu3PS4", "space_group": "I-42m", "property": "elastic stiffness", "method": {"name": "r²SCAN, from the stresses under strains of about 1% with the atoms relaxed, at 0 K", "program": "dft", "known_error": "In our tests of r²SCAN on semiconductors and insulators without moments, the bulk modulus was typically 6% from the measured one (167 crystals), and the shear modulus 4%, mostly too high (57)."}, "notes": ["The constants are the independent ones, in Voigt's notation, with x along a and y in the plane of a and b.", "The first three moduli are a polycrystal's, as Hill's means of Reuss's and Voigt's bounds, and they give the sound speeds and the Debye temperature. The hydrostatic bulk modulus is a single crystal's, in the limit of zero pressure. The minimum conductivity is Cahill's estimate of what vibrations alone would carry in the same solid fully disordered, at high temperature, and isn't the crystal's.", "An elastically stable crystal can still have unstable vibrations.", "The remaining notes are on the crystal's structure and ground state.", "r²SCAN puts Cu's and Ag's filled d levels too high, so such a compound's gap is typically 0.6 to 1.1 eV too narrow, and can close."], "structure": {"cell": {"a": 5.188, "c": 10.201}, "sites": [["Cu", "2a", 0, 0, 0], ["Cu", "4d", 0, 0.5, 0.25], ["P", "2b", 0, 0, 0.5], ["S", "8i", 0.232, 0.232, 0.3805]], "relaxed_in": "r²SCAN", "starting_structure": "a calculated one from the Open Quantum Materials Database"}, "values": {"bulk_modulus_GPa": 88.6, "shear_modulus_GPa": 37.5, "young_modulus_GPa": 98.5, "poisson_ratio": 0.31, "elastically_stable": true, "elastic_constants_GPa": {"C11": 121, "C12": 70.0, "C13": 74.1, "C33": 119, "C44": 51.7, "C66": 49.3}, "density_g_per_cm3": 4.23, "hydrostatic_bulk_modulus_GPa": 88.6, "bulk_modulus_bounds_GPa": [88.6, 88.6], "shear_modulus_bounds_GPa": [34.9, 40.1], "universal_anisotropy_index": 0.75, "bulk_over_shear_modulus": 2.37, "young_moduli_along_x_y_z_GPa": [67.5, 67.5, 61.3], "linear_compressibilities_along_x_y_z_per_TPa": [3.8, 3.8, 3.68], "longitudinal_sound_speed_km_per_s": 5.72, "transverse_sound_speed_km_per_s": 2.98, "mean_sound_speed_km_per_s": 3.33, "debye_temperature_K": 384, "minimum_lattice_thermal_conductivity_W_per_m_K": 0.98}, "ground_state": {"method": "r²SCAN", "program": "dft", "energy_above_hull_meV_per_atom": 6, "magnetic_order": "none"}, "notes_on_the_results": {"notes": ["The remaining notes are on the crystal's structure and ground state.", "The crystal lies 6 meV per atom above another structure of this formula, a measured one (COD 8104123) in space group Pmn2_1."]}, "run_times": {"this_property": ["r²SCAN relaxation in a fixed cell for the elastic constants, 4 runs (8 atoms, 128 k-points): from 29 s (4 steps) to 31 s (6 steps) on 4 vCPUs (AMD EPYC), summing to 2.0 min."]}}